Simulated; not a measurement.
{"formula": "Hf9Ni11", "space_group": "I4/m", "property": "Bader charges", "method": {"name": "r²SCAN, with Bader's analysis of the density", "program": "our DFT code", "known_error": "In our tests on over 100 crystals, our DFT code's and VASP's mean charges of an element differed by 0.01 e in the median, and by about 0.3 e at most, in perchlorates, where our DFT code's match a calculation with all the electrons."}, "notes": ["Sites are numbered by element in the order of the structure's list, and are given only where an element's atoms differ by 0.05 e or more.", "A Bader charge is not an oxidation state: in a salt it's usually smaller, and in an alloy it also counts how the atoms share the space.", "Our own script averages the atoms' charges, and gives any maximum of the density on a bond between two like atoms of a non-metal or metalloid to those atoms.", "Electrons between the atoms, as in an electride, count as an atom's unless the density has a maximum there.", "The values leave out spin–orbit coupling."], "values": {"mean_charges_e": {"Hf": 1.51, "Ni": -1.23}, "charges_of_unlike_sites_e": {"Hf1": 1.6, "Hf2": 1.45, "Hf3": 1.54, "Ni1": -0.87, "Ni2": -1.22, "Ni3": -1.28}, "mean_basin_volumes_Å3": {"Hf": 13.7, "Ni": 16.7}}, "structure": {"cell": {"a": 9.81, "c": 6.383}, "sites": [["Hf", "2a", 0, 0, 0], ["Hf", "8h", 0.0919, 0.3102, 0], ["Hf", "8h", 0.245, 0.5862, 0], ["Ni", "2b", 0, 0, 0.5], ["Ni", "4d", 0, 0.5, 0.25], ["Ni", "16i", 0.1169, 0.7774, 0.208]], "relaxed_in": "r²SCAN", "starting_structure": "a calculated one from the Materials Project"}, "ground_state": {"method": "r²SCAN", "program": "our DFT code", "energy_above_hull_meV_per_atom": 76, "magnetic_order": "none"}, "run_times": {"this_property": ["Our DFT code, r²SCAN single point with Bader charges (20 atoms, 320 k-points): 44 s on 16 vCPUs (AMD EPYC)."]}}